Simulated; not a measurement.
{"formula": "SrCaZnP2", "space_group": "Cmc2_1", "property": "point defect", "of": {"defect": "La on Sr's site"}, "method": {"name": "DD-RSH-CAM supercell at one k-point, with the atoms held where r²SCAN left them after a search in PBEsol, and corrected for its size", "program": "VASP 6.6.1, with our DFT code for the band gap and the permittivities, and pydefect 0.10.1 for the correction", "known_error": "Seventeen donors' levels were 0.19 eV from measured ones on average, but the six deeper than 0.1 eV were 0.4 off and the worst 1.7."}, "notes": ["Charges from +1 to −1 were calculated, in a supercell of 50 atoms whose images lie 11.0 Å apart. There, at one mean-value k-point, away from Γ, VASP relaxed ten defect structures with PBEsol, and then, with r²SCAN, the best at each charge that the defect held. A relaxation stops, often at its first step in the second functional, once it is predicted to gain under 4 meV more in the first or 8 meV in the second, and that gain is counted. One that runs out of steps may have up to 50 meV left. The size correction (after Kumagai and Oba) uses a static permittivity of 15.1 to 17.3 by axis.", "Only the nearest neighbours are listed, so longer bonds may be left out.", "A shallow level's depth isn't the hybrid's own, since the model takes its mass and permittivity from the study in r²SCAN."], "caution": "Some of these results are doubtful; see the notes after them.", "structure": {"cell": {"a": 4.075, "b": 16.369, "c": 7.348}, "sites": [["Sr", "4a", 0, 0.0315, 0], ["Ca", "4a", 0, 0.2065, 0.33], ["Zn", "4a", 0, 0.3789, 0.1061], ["P", "4a", 0, 0.171, 0.7285], ["P", "4a", 0, 0.4235, 0.7988]], "relaxed_in": "r²SCAN", "starting_structure": "a calculated one, made by putting other elements into a structure from the Materials Project or the Crystallography Open Database and relaxing it with the learned potential PET-OMat"}, "values": {"host_band_gap_eV": 1.22, "stable_charges": [1, 0], "transition_levels": [{"charges": "+1/0", "above_valence_band_eV": 1.19, "below_conduction_band_eV": 0.03, "kind": "shallow donor"}]}, "ground_state": {"method": "r²SCAN", "program": "our DFT code", "energy_above_hull_meV_per_atom": 62, "magnetic_order": "none"}, "notes_on_the_results": {"notes": ["VASP then ran DD-RSH-CAM on two of the defect's structures and on the perfect cell, with the atoms held. Those are the states that were stable in r²SCAN or might become so, with any other spin that lay lowest in PBEsol but that neither of the two could hold, and the hybrid hasn't tested any other charge. The valence-band top is the perfect cell's highest level, moved by r²SCAN's step from its k-point to the true top, and the gap of 1.2 eV is DD-RSH-CAM's by our DFT code. DD-RSH-CAM's share of exact exchange falls from 100% at short range to 12% at long range, which is the inverse of the crystal's electronic permittivity, and is half way between at 0.4 Å.", "As the Fermi level rises through the gap, the defect's charge goes from +1 to 0. (+1/0) is shallow: no deeper state of its electron was found, and a hydrogen-like model with a calculated band mass of 0.54 free-electron masses binds it by roughly 0.029 eV. No negative state was found to be stable in the gap.", "Counting from the valence-band top, the study from r²SCAN's energies, in HSE06's gap of 1.0 eV, has (+1/0) shallow, about 0.029 eV from the conduction-band bottom by a hydrogen-like model.", "At a charge of +1, it has 5 P at 2.94 to 3.02 Å and 2 Zn at 3.28 Å, where Sr had 5 P at 3.03 to 3.08 Å and 2 Zn at 3.32 Å.", "Where La has a partly filled d or f shell, its levels are less sure, since its structures and spins come from semilocal functionals, and a hybrid too can misplace such a shell. At a charge of −1 the extra electrons spread widely from each of the search's usual starting structures that settled in PBEsol, whose conduction band lies too low. So four distorted starting structures were relaxed again at a k-point where that band lies 0.29 eV higher. None gave a settled structure with those electrons localised in the gap. A DX centre isn't ruled out.", "The remaining notes are on the crystal's structure and ground state.", "The crystal lies 62 meV per atom above another structure of this formula, one from OQMD in space group Cmc2_1 too but with its atoms arranged differently.", "At its size, the gap in r²SCAN is typically 20 to 40% too narrow, by our tests, and can be under half the real one."]}, "run_times": {"this_property": ["Our DFT code, r²SCAN DFPT permittivity and Born charges with their ground state (10 atoms, 120 k-points, 630-point k-mesh for the density and further k-points of its own for the field's response): 76 s on 16 vCPUs (AMD EPYC).", "Our DFT code, RPA@r²SCAN dielectric matrix at one q-point with its ground state (10 atoms, 4 k-points, 1,022 empty bands, 150 eV screening cutoff): 24 s on 16 vCPUs (AMD EPYC).", "Our DFT code, DD-RSH-CAM single point (10 atoms, 80 k-points): 84 s on 16 vCPUs (AMD EPYC).", "Our DFT code, DD-RSH-CAM's screened stand-in single point with band energies (10 atoms, 80 k-points, bands at 2 k-points): 1.8 min on 16 vCPUs (AMD EPYC).", "Our DFT code, r²SCAN single point (10 atoms, 48 k-points): 10 s on 4 vCPUs (AMD EPYC).", "Our DFT code, HSE06 single point with band energies (10 atoms, 80 k-points, bands at 2 k-points): 1.7 min on 16 vCPUs (AMD EPYC).", "Our DFT code, r²SCAN single point with band energies (10 atoms, 80 k-points, bands at 4 k-points): 14 s on 4 vCPUs (AMD EPYC).", "Our DFT code, r²SCAN DFPT Γ-point phonons, permittivity and Born charges with their ground state (10 atoms, 120 k-points, 630-point k-mesh for the density and further k-points of its own for the field's response): 1.8 min on 16 vCPUs (AMD EPYC).", "pydefect, finite-size charge corrections, 10 runs: 2 to 5 s each on 4 vCPUs, summing to 26 s.", "Its runs, timed or not, include those on the perfect crystal, and the semilocal search for the defect's structures."]}}